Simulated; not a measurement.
{"title": "Diffusion of Mo through Hf, by vacancies", "series": ["Guests in Hf, on the host's site", "Mo in elemental metals, on the host's site"], "method": "Plane-wave PAW DFT in our DFT code, in a neutral periodic cell of the ideal crystal, of fixed size, at 0 K, with no zero-point energy or spin–orbit coupling. The learned potential PET-MAD-S 1.6 proposed starting structures, and gives none of the values. r²SCAN relaxed them with quicker settings: a 2×2×2 k-mesh, a smearing of 0.2 eV, coarser grids, larger cores for a host's late metals, and plane waves that fade out around 390 eV. r²SCAN's energies are single points at those structures, on a 5×5×5 mesh (interpolated from a coarser one) with that cutoff at 450 eV and a search for lower electronic and magnetic states, and are extrapolated from a smearing of 0.1 eV to none. PBEsol, RPBE and optB86b-vdW gave single points on the coarse mesh, with spin only where r²SCAN has moments and with those structures stretched to each one's own lattice, and take r²SCAN's correction for the mesh.", "search": "The potential found 9 forms and tried 51 paths between them. r²SCAN then made 11 relaxations, screened the saddles that could matter by single points, and made 6 climbing-image elastic bands, from bent starts. No saddle's vibrations were calculated. The search allows one vacancy, within 5.7 Å of the guest, and at most one host atom on a wrong site, so it leaves out clusters of vacancies. This is diffusion through the perfect lattice, while in a real film grain boundaries are often much faster.", "definitions": "The migration barrier is the highest saddle of the lowest path found on which the guest can travel without end, over the defect's lowest form. The pair has to travel as a whole, so the vacancy must also get round the guest, or leave it and come back. A binding energy is positive where the two attract. The activation energies are the highest saddle over the lone guest on its site, with and without the cost of making the vacancy, and hold at low temperature while few guests are paired. But where a vacancy costs less than the binding energy, most guests on these sites are paired in equilibrium, so the one with equilibrium vacancies counts from the pair, and equals the migration barrier. Clusters aren't allowed for. A guest that prefers another sort of site has to pay that difference too. A removed host atom joins the host. A relaxation volume is by how much the defect would swell the crystal at a fixed shape (which the bulk modulus also assumes), and directions are on the conventional cell's three axes.", "known_errors": "Against measurements, the main method's activation energies were 7% off on average (0.23 eV, and at worst 32% too low, for Pt in Pt) for self-diffusion in 9 metals, and 6% off on average (0.22 eV, and at worst 17% too high, for Al in Zr) for 14 solutes in Ni, W, Ti and Zr. Differences between guests in one host were off by 0.28 eV, which is 74% of their mean size, and 10 of the 11 over 0.3 eV had the right sign. That misses our mark for the differences. The barrier wasn't checked apart from the other terms. In tests, a final mesh 1.6 times as dense moved 9 barriers by 0.01 eV on average (0.4% of their size, and 0.03 eV at most), and 21 vacancies' formation energies by 0.03 eV on average (1.4% of their size, and 0.13 eV at most). Cells of twice the size moved 14 barriers by 0.09 eV on average (3.0% of their size, and 0.39 eV at most), and 12 vacancies' formation energies by 0.07 eV on average (2.3% of their size, and 0.29 eV at most). VASP in our DFT code's place moved 7 barriers by 0.01 eV on average (0.3% of their size, and 0.02 eV at most), and 4 vacancies' formation energies by 0.01 eV on average (0.3% of their size, and 0.02 eV at most). The search can miss a lower path or form. Of 53 routes that a test searched again, twice as hard and with other potentials, 4 ended with a saddle or a resting form over 0.1 eV lower, and 2 with one that much higher, by up to 23% of the barrier. Binding energies are less sure in proportion. The denser mesh moved 7 of them by 0.03 eV on average (9% of their size, and 0.06 eV at most), and the larger cells moved 10 by 0.04 eV (10%, and 0.14 eV at most).", "host": {"name": "Hf", "structure": "hexagonal close-packed", "space_group": "P6_3/mmc (194)", "r²SCAN lattice constants, Å": [3.199, 3.199, 5.047], "r²SCAN bulk modulus, GPa": 110, "supercell": "96 sites, at least 12.79 Å from their images"}, "values": {"migration barrier, eV": {"r²SCAN": 0.68, "PBEsol": 0.63, "RPBE": 0.61, "optB86b-vdW": 0.61}, "vacancy's formation energy, eV": {"r²SCAN": 2.52, "PBEsol": 2.35, "RPBE": 2.24, "optB86b-vdW": 2.32}, "activation energy with equilibrium vacancies, eV": {"r²SCAN": 3.04, "PBEsol": 2.86, "RPBE": 2.73, "optB86b-vdW": 2.81}, "binding energy of the lowest pair, eV": {"r²SCAN": 0.16, "PBEsol": 0.12, "RPBE": 0.13, "optB86b-vdW": 0.12}, "activation energy at a fixed concentration of vacancies, eV": {"r²SCAN": 0.52, "PBEsol": 0.5, "RPBE": 0.49, "optB86b-vdW": 0.49}, "r²SCAN binding energy of a pair 5.54 Å apart, partly with the quicker settings, eV": 0.0, "the path's highest hop that moves the guest": {"in which": "the guest moves 3.67 Å", "its top over the lowest pair, eV": {"r²SCAN": 0.68, "PBEsol": 0.63, "RPBE": 0.61, "optB86b-vdW": 0.61}}, "directions": "That barrier is for travel within the (0 0 1) plane or any equivalent. A vacancy that goes further than 5.7 Å from the guest wasn't tried, and might open more directions at that barrier.", "migration barrier in all three dimensions (an upper bound), eV": {"r²SCAN": 0.74, "PBEsol": 0.7, "RPBE": 0.66, "optB86b-vdW": 0.68}, "agreement": "r²SCAN, PBEsol, RPBE and optB86b-vdW put the migration barrier from 0.61 to 0.68 eV, a spread of 10% of r²SCAN's value."}, "rates": {"about": "Each is log₁₀ of a rate in s⁻¹, as ν exp(−E/kT) with that functional's energy. ν is 1.6 THz, the frequency in a sine-shaped well of the limiting hop's r²SCAN height, length and mass. That leaves out the entropy and the number of equivalent hops, which can add two or more decades, and an error of 0.1 eV is 0.75 decades at 400 °C.", "one pair's passages over the highest saddle": {"100 °C": {"r²SCAN": 3.0, "PBEsol": 3.7, "RPBE": 3.9, "optB86b-vdW": 3.9}, "400 °C": {"r²SCAN": 7.1, "PBEsol": 7.5, "RPBE": 7.6, "optB86b-vdW": 7.6}, "800 °C": {"r²SCAN": 9.0, "PBEsol": 9.3, "RPBE": 9.3, "optB86b-vdW": 9.3}}, "one guest atom's, with equilibrium vacancies": {"100 °C": {"r²SCAN": -28.9, "PBEsol": -26.4, "RPBE": -24.7, "optB86b-vdW": -25.8}, "400 °C": {"r²SCAN": -10.6, "PBEsol": -9.2, "RPBE": -8.2, "optB86b-vdW": -8.9}, "800 °C": {"r²SCAN": -2.1, "PBEsol": -1.2, "RPBE": -0.6, "optB86b-vdW": -1.0}}}, "the lowest form, in r²SCAN": {"form": "The guest is on a site of Hf, 0.42 Å from its centre. Empty site: Hf (3.4 Å from the guest).", "guest's nearest atoms' distances, Å": {"Hf": [2.85, 2.86, 2.93, 2.93, 2.96, 2.97, 3.24, 3.27, 3.29, 3.39, 3.4]}, "guest's moment, μB": 0.0, "relaxation volume, Å³": -15.6, "atoms around the guest (x y z from it, Å)": "Hf -2.85 -0.21 0.02; Hf -1.22 2.59 0.02; Hf -1.11 -1.19 2.43; Hf 0.49 1.57 2.43; Hf -1.19 -1.12 -2.47; Hf 0.39 1.61 -2.47; Hf -1.23 -3.00 -0.01; Hf 2.00 2.59 -0.01; Hf 1.93 -1.10 -2.43; Hf 1.83 -2.86 0.10; Hf 3.40 -0.13 0.10"}, "the highest saddle, in r²SCAN": {"on a hop in which": "the guest moves 3.67 Å", "guest's nearest atoms' distances, Å": {"Hf": [2.57, 2.92, 2.92, 2.96, 2.96, 3.17]}, "guest's moment, μB": 0.0, "relaxation volume, Å³": -15.7, "atoms around the guest (x y z from it, Å)": "Hf 0.45 2.53 0.00; Hf 0.51 -1.39 2.51; Hf 0.51 -1.39 -2.51; Hf -1.08 1.34 2.41; Hf -1.08 1.34 -2.41; Hf 0.46 -3.14 0.00; Hf 2.07 1.38 2.45; Hf 2.07 1.38 -2.45"}, "path": {"about": "Energies here are r²SCAN's with the quicker settings, over form A, which is the lowest with the final ones. These hops can be repeated without end, and each round advances the guest by 2.77 Å along [2 1 0] on average.", "forms": {"A": {"energy, eV": 0.0, "form": "The guest is on a site of Hf, 0.42 Å from its centre. Empty site: Hf (3.4 Å from the guest)."}, "B": {"energy, eV": 0.0, "form": "The guest is on a site of Hf, 0.37 Å from its centre. Empty site: Hf (3.4 Å from the guest)."}}, "hops": [{"from": "A", "to": "B", "in which": "an atom of Hf moves 2.91 Å", "top, eV": 0.41}, {"from": "B", "to": "B", "in which": "the guest moves 3.67 Å", "top, eV": 0.68}, {"from": "B", "to": "B", "in which": "an atom of Hf moves 3.03 Å", "top, eV": 0.46}, {"from": "B", "to": "A", "in which": "an atom of Hf moves 2.91 Å", "top, eV": 0.41}]}, "run_times": ["r²SCAN relaxation of the perfect supercell, in our DFT code (96 atoms): 105 s on 16 vCPUs (AMD EPYC).", "r²SCAN single points at the full cutoff, on the fine mesh with a search for lower electronic states, and on the coarse mesh, in our DFT code, 9 runs (95 to 96 atoms): 726 to 5,074 s each on 32 vCPUs (AMD EPYC, Intel Xeon).", "single points in PBEsol, RPBE, optB86b-vdW, in our DFT code, 4 runs (95 to 96 atoms): 351 to 8,424 s each on 8 vCPUs (AMD EPYC, AMD EPYC 9755).", "relaxations of a reference crystal or molecule in each functional, in our DFT code, 4 runs (1 to 2 atoms): 5 to 24 s each on 8 vCPUs (AMD EPYC).", "a search for forms and paths with the learned potential PET-MAD-S 1.6, which only proposes structures (95 atoms): 390 s on 8 vCPUs (Intel Xeon).", "a stretch of the search for the lowest path, which is many r²SCAN relaxations and elastic bands, in our DFT code, 4 runs (95 atoms): 3 to 6,016 s each on 16 vCPUs (AMD EPYC, Intel Xeon).", "a search for single sites' forms with the learned potential PET-MAD-S 1.6, which only proposes structures, 2 runs (95 to 96 atoms): 60 to 109 s each on 4 vCPUs (AMD EPYC, Intel Xeon).", "r²SCAN relaxations of one site, in our DFT code, 2 runs (95 to 96 atoms): 364 to 2,292 s each on 8 vCPUs (AMD EPYC, Intel Xeon)."]}